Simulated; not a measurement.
{"formula": "ScHfRhGa", "space_group": "P4mm", "property": "orbital make-up of the electronic states", "method": {"name": "r²SCAN, with Löwdin's projections of the states", "program": "our DFT code", "known_error": "In our tests on 61 crystals, our DFT code and VASP agreed within 0.05 eV on a centre and 1 point on a share nine times in ten, but another choice of orbitals often changes a share by 10 to 60% of itself, and typically moves a centre by 0.1 eV, or by 0.3 for an early metal's d and 0.7 for a metal's p."}, "notes": ["Our DFT code projects the states on free atoms' orbitals, made orthogonal by Löwdin's method, and our own script averages over energy, so counts and shares are approximate.", "A shell's centre is the mean energy of the middle 80% of its filled states, over all its element's atoms, and its marks are the means around their 10% and 90% points. Its count includes its share of the bonds, so a formally empty shell has one too.", "Energies are from the Fermi level, and states are counted down to −12 eV, or −17 for Sc 3d, Hf 5d, Ga 4s and Ga 4p. A shell may have gaps between its marks, so its centre is a mean and needn't be a level. Weight in a distant band can pull a mark far out, and the centre too.", "Densities of states are of both spins, and are converged to about 5%, except beside narrow peaks and in dips. Those at the Fermi level are averaged over about 0.1 eV, so beside a steep edge they take in its tail.", "The rest of the states lies in shells that aren't named, such as most elements' outer s, or in no orbital, as between the atoms. Most metals' empty p shells aren't projected on, so their neighbours' counts and shares take in part of that weight.", "The d shell of Sc is wide enough to take in part of the neighbours' states, so its weight in the filled states and at the Fermi level can be too high.", "These states are calculated without spin–orbit coupling, which would split Hf 5d."], "structure": {"cell": {"a": 3.32, "c": 6.449}, "sites": [["Sc", "1a", 0, 0, 0], ["Hf", "1a", 0, 0, 0.4828], ["Rh", "1b", 0.5, 0.5, 0.2567], ["Ga", "1b", 0.5, 0.5, 0.741]], "relaxed_in": "r²SCAN", "starting_structure": "a calculated one from the Alexandria database"}, "values": {"filled_shells": {"Sc 3d": {"electrons_per_atom": 1.8, "centre_eV": -2.38, "lower_mark_eV": -5.0, "upper_mark_eV": -0.4}, "Hf 5d": {"electrons_per_atom": 3.0, "centre_eV": -2.9, "lower_mark_eV": -5.7, "upper_mark_eV": -0.6}, "Rh 4d": {"electrons_per_atom": 8.3, "centre_eV": -3.16, "lower_mark_eV": -4.3, "upper_mark_eV": -1.6}, "Ga 4s": {"electrons_per_atom": 1.2, "centre_eV": -7.03, "lower_mark_eV": -9.0, "upper_mark_eV": -3.1}, "Ga 4p": {"electrons_per_atom": 2.4, "centre_eV": -3.02, "lower_mark_eV": -6.4, "upper_mark_eV": -1.0}}, "states_at_the_fermi_level_per_eV_per_atom": 0.49, "mean_states_per_eV_per_atom_in_ranges_from_the_fermi_level": {"−1.5 to 0 eV": 0.47, "−0.3 to 0 eV": 0.47, "0 to 0.3 eV": 0.56, "0 to 1.5 eV": 0.99}, "shares_at_the_fermi_level_percent": {"Hf 5d": 28, "Sc 3d": 28, "Rh 4d": 24, "Ga 4p": 8, "Ga 4s": 2, "the rest": 9}, "states_at_the_fermi_level_per_eV_per_atom_of_its_element": {"Sc 3d": 0.55, "Hf 5d": 0.55, "Rh 4d": 0.47, "Ga 4s": 0.043, "Ga 4p": 0.17}}, "ground_state": {"method": "r²SCAN", "program": "our DFT code", "energy_above_hull_meV_per_atom": 88, "magnetic_order": "none"}, "notes_on_the_results": {"notes": ["Within 1.5 eV of the Fermi level the density of states, per eV and atom and averaged over about 0.1 eV, is highest (1.37) at the upper end of that range. Within 1.5 eV of the Fermi level it is lowest (0.37) at −1.00 eV."]}, "run_times": {"this_property": ["Our DFT code, r²SCAN single point with density of states (4 atoms, 726 k-points, 4,000-point k-mesh for the density of states): 40 s on 4 vCPUs (AMD EPYC)."]}}